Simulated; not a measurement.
{"formula": "Fr4CdNi3F12", "space_group": "R-3m", "property": "magnetic ground state among collinear orders", "method": {"name": "r²SCAN+U (U = 2.4 eV on Ni)", "program": "dft", "known_error": "On oxides and halides with a U in our tests, it told rightly whether a magnet has a net moment or is an antiferromagnet in 158 of 184, missed measured ordered moments by 0.3 μB on average, and gave an order to 10 of 11 that really have none."}, "notes": ["The moments are spins alone, and a site's is that within a sphere whose radius is about 0.4 of its atom's shortest bond.", "A label such as Ni1 counts that element's sites, in the structure's order.", "The values with spin–orbit coupling rest on a further run, with no atom moved and the spins started along c. All the others leave it out.", "Nearly all the compounds of Fr from which the hull is built are copies of like elements' compounds, so a missing competing phase is likelier than usual.", "In our tests on five chlorides and bromides, the gap in r²SCAN with a U was up to 1.5 eV too narrow. We have tested no fluoride, whose gap may be several eV too narrow."], "caution": "Some of these results are doubtful; see the notes after them.", "structure": {"cell": {"a": 6.308, "c": 30.119}, "sites": [["Fr", "6c", 0, 0, 0.13], ["Fr", "6c", 0, 0, 0.2856], ["Cd", "3a", 0, 0, 0], ["Ni", "3b", 0, 0, 0.5], ["Ni", "6c", 0, 0, 0.4096], ["F", "18h", 0.1382, 0.8618, 0.4559], ["F", "18h", 0.1589, 0.8411, 0.6254]], "relaxed_in": "r²SCAN+U (U = 2.4 eV on Ni)", "starting_structure": "a guess, made by putting other elements into another crystal's structure, with its cell estimated from like compounds, by learned potentials and a fit to DFT's volumes"}, "values": {"magnetic_order": "antiferromagnetic", "kind_of_order_is_decided_in_this_method": true, "net_moment_μB_per_formula_unit": 0.0, "site_moments_μB": {"Ni1": [1.74, -1.74], "Ni2": [1.75, -1.75], "F1": [0.07, -0.07]}, "with_spin_orbit": {"sizes_of_spin_moments_μB": {"Ni": 1.74}}, "without_it_on_the_same_k_points": {"sizes_of_spin_moments_μB": {"Ni": 1.75}}, "list_of_orders": [{"order": "the ground state's order (spins opposed in none of the Ni1–Ni2 pairs at 2.72 Å and 2/3 of the Ni2–Ni2 pairs at 5.86 Å)", "energy_meV_per_magnetic_atom": -0.9}, {"order": "spins opposed in none of the Ni1–Ni2 pairs at 2.72 Å and all of the Ni2–Ni2 pairs at 5.86 Å", "energy_meV_per_magnetic_atom": -0.6}, {"order": "spins opposed in none of the Ni1–Ni2 pairs at 2.72 Å and 1/3 of the Ni2–Ni2 pairs at 5.86 Å", "energy_meV_per_magnetic_atom": -0.6}, {"order": "parallel spins", "energy_meV_per_magnetic_atom": 0}, {"order": "spins opposed in all of the Ni1–Ni2 pairs at 2.72 Å and 2/3 of the Ni2–Ni2 pairs at 5.86 Å", "energy_meV_per_magnetic_atom": 2.7}]}, "ground_state": {"method": "r²SCAN+U", "program": "dft", "energy_above_hull_meV_per_atom": 0}, "notes_on_the_results": {"notes": ["By their coarse meshes of k-points, the list's energies can be several meV off.", "Spins are parallel out to 5.44 Å, and opposed in 2/3 of the Ni2–Ni2 pairs at 5.86 Å and in 2/3 of the Ni1–Ni1 pairs at 6.31 Å. The spins form alternating (110) layers, 3.2 Å apart.", "This is the lowest state found from 13 collinear starts. The list's distances and energies, per Ni, are from rougher runs with fewer k-points, on the structure relaxed from parallel spins. With the full k-points, and relaxed only where that promised a gain, this state lies 0.8 meV per Ni below parallel spins. Relaxing this order promised next to no gain, so its structure is the one to which the parallel start relaxed. The list leaves out further states, from +1.0 up."]}}